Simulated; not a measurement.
{"subject": "Diffusion of one Cu adatom on Au(100)", "series": ["Adatoms on Au(100), in which the adatom changes", "Cu adatoms on metals' fcc (100) faces, in which the substrate's metal changes"], "substrate": "The cell has Au₈₀ and one adatom, in 11.60 × 11.60 Å at 90°, and is 23.7 Å high. It was cut from the fcc crystal (a = 4.101 Å in r²SCAN+rVV10), with close-packed rows along x, and its lowest 32 atoms are held. The clean slab was relaxed in each semilocal method, also from one random shake, which found nothing lower by over 0.02 eV. No other reconstruction was tried, whatever the real face does.", "method": {"r²SCAN+rVV10": "Plane-wave PAW in the DFT code, with a cutoff of 450 eV (the middle of a smooth one), 3 × 3 k-points centred on Γ, Gaussian smearing of 0.15 eV extrapolated to zero, and a dipole correction. Sites and saddles were run without spin, unless a test of each found a lower magnetic state. Each site and saddle is converged to 0.03 eV/Å on DFT's own forces, and each saddle's DFT curvature along its path is negative or nearly zero, unless a doubt says otherwise. Forces had an SCF tolerance of 1e-6 eV an atom, which is looser than the default. Each energy had the default, and the program's search for lower electronic states.", "PBEsol": "Converged in the same way at its own lattice constant (-0.4%), with a cutoff of 420 eV. Its points began at r²SCAN+rVV10's, and it had no search of its own for other sites or paths.", "RPBE": "Converged in the same way at its own lattice constant (+2.4%), with a cutoff of 420 eV. Its points began at r²SCAN+rVV10's, and it had no search of its own for other sites or paths.", "search": "The learned potential PET-MAD-S v1.6.0 and then PET-OMAD-S v1.0.0, corrected to this case's 15 r²SCAN+rVV10 points, proposed the structures. From 5 unlike places it found 1 site and traced 1 path between sites, and 2 exchanges with one surface atom, of which DFT followed the lowest if it came within about 0.6 eV of the hops. Every energy here is DFT's, but which sites a saddle joins, and the stability of each point in other directions, rest on that corrected potential.", "left_out": "The energies have no zero-point or thermal part, and no spin–orbit coupling. The cell is neutral, and the surface has no defects but those named."}, "known_errors": ["Against 87 measured barriers on flat faces, mostly of metals, r²SCAN+rVV10's median error is 26% (0.08 eV), more often too high than too low, which misses our mark of 20%. Between cases that share an adatom or a substrate and differ by over 0.1 eV, it has the right order in 169 of 186 pairs, with a mean error of 47% of the mean difference. The measurements have errors too, and those of different laboratories sometimes differ severalfold. On the 67 that all three have, the median errors are 25% in r²SCAN+rVV10, 26% in PBEsol and 19% in RPBE.", "Against 26 measured adsorption energies of metal atoms, nearly all on metals, r²SCAN+rVV10's median error is 26% (0.53 eV; always guessing the measured median gives 15%), and it binds too strongly in 21. That misses our mark of 10%.", "A harder search from other starts, begun on another potential, was made for 24 random cases of this sort. It changed none of 31 barriers by over 0.03 eV, and 2 more had a value in only one of the searches. Rearranged structures are only met by chance, and it met one over 0.1 eV below the usual search's lowest in 1 of those cases. In one its lowest site was 1.6 eV (20%) higher.", "In 15 random cases on flat metals, two more layers with a finer k-mesh and more vacuum changed barriers by a mean of 0.01 eV (2% of their mean size) and at most 0.03 eV, and adsorption energies by a mean of 0.04 eV (1% or less of their mean size) and at most 0.14 eV. In 1 case the larger cell gave no barrier. In one more the two cells' lowest sites were unlike structures, 2.8 eV apart.", "In 11 random cases on flat metals, a wider cell changed barriers by a mean of 0.01 eV (3% of their mean size) and at most 0.07 eV, and adsorption energies by a mean of 0.04 eV (1% of their mean size) and at most 0.11 eV. In one more the two cells' lowest sites were unlike structures, 1.1 eV apart."], "meanings": "An adsorption energy is from the clean slab and the free atom, and is negative where the atom binds. A barrier for hopping is the highest saddle on the lowest route that was found from the adatom's lowest site to a copy of it, less that site's energy. A structure counts as rearranged, and not as a site, if an atom of the slab has left its place, or if the adatom lies over 2 Å below where it would touch the slab from above (by covalent radii). In an exchange the adatom takes a surface atom's place, and that atom becomes the adatom. Its barrier also counts from the lowest site.", "energies_eV": {"barrier for hopping, in the easiest direction": {"r²SCAN+rVV10": 0.896, "PBEsol": 0.906, "RPBE": 0.721}, "barrier for exchange with a surface atom": {"r²SCAN+rVV10": 0.318, "PBEsol": 0.385, "RPBE": 0.191}, "adsorption energy": {"r²SCAN+rVV10": -3.642, "PBEsol": -3.592, "RPBE": -2.64}}, "agreement_between_methods": ["The barrier for hopping spans 0.185 eV among these 3 methods, or 22% of their mean size.", "The adsorption energy spans 1.002 eV among these 3 methods, or 30% of their mean size.", "Of the easiest hop and exchange, exchange is lower in r²SCAN+rVV10, PBEsol and RPBE.", "They agree on the sign of each energy that more than one of them gives."], "rates_per_second": {"about": "At 25, 100, 250 and 400 °C, for crossing one copy of that saddle from the site that its barrier counts from, by transition-state theory with no tunnelling or recrossing. Every method takes r²SCAN+rVV10's prefactors, which treat the adatom alone, on a held slab, as a quantum harmonic oscillator. The prefactors haven't been checked against measurements, and an error of 0.1 eV in a barrier changes a rate 49-fold at 25 °C and 5.6-fold at 400 °C.", "hopping, in the easiest direction": {"prefactor": "4.3e12, 4.3e12, 4.3e12, 4.3e12 (from vibrations of 4.2, 5.1 and 5.1 THz at the site, and 4.6 and 5.6 THz across the saddle)", "r²SCAN+rVV10": "3.1e-3, 3.4e0, 1.0e4, 8.3e5", "PBEsol": "2.1e-3, 2.5e0, 8.0e3, 7.0e5", "RPBE": "2.8e0, 7.8e2, 4.8e5, 1.7e7", "fastest_over_slowest": "1.3e3, 3.2e2, 61, 24"}, "exchange with a surface atom": {"prefactor": "4.3e12, 4.3e12, 4.3e12, 4.3e12 (assumed to be that for hopping in the easiest direction, so these rates may be tenfold off or more)", "r²SCAN+rVV10": "1.8e7, 2.2e8, 3.7e9, 1.8e10", "PBEsol": "1.3e6, 2.7e7, 8.3e8, 5.6e9", "RPBE": "2.5e9, 1.1e10, 6.2e10, 1.6e11", "fastest_over_slowest": "1.9e3, 4.2e2, 74, 28"}}, "routes_in_r²SCAN+rVV10": {"barrier for hopping, in the easiest direction": "Routes of this height span the whole plane. On the corrected potential one of them has 1 move, of 2.9 Å, and advances by (0.0, 2.9) Å.", "barrier for exchange with a surface atom": "On the corrected potential the Au atom that is pushed out ends 3.8 Å from where the adatom was."}, "sites_and_saddles_in_r²SCAN+rVV10": {"lowest site": {"place": "a fourfold hollow", "nearest_neighbours_A": "4 Au at 2.50", "height_over_the_clean_slab's_outermost_atom_A": 1.22, "most_displaced_atom_of_the_slab": "Au, by 0.16 Å", "adatom's_Bader_charge_e": 0.32, "adatom's_Hirshfeld_moment_muB": 0.0, "change_in_the_work_function_eV": -0.13, "atoms_around_the_adatom_A": "Cu 0.00 0.00 0.00; Au -1.56 -1.56 -1.18; Au -1.56 1.56 -1.18; Au 1.56 -1.56 -1.18; Au 1.56 1.56 -1.18; Au 0.00 0.00 -3.14"}, "saddle of the hop": {"energy_over_the_lowest_site_eV": 0.896, "place": "a bridge", "nearest_neighbours_A": "2 Au at 2.42", "height_over_the_clean_slab's_outermost_atom_A": 1.8, "most_displaced_atom_of_the_slab": "Au, by 0.16 Å", "adatom's_Bader_charge_e": 0.3, "adatom's_Hirshfeld_moment_muB": 0.0, "change_in_the_work_function_eV": -0.33, "adatom's_rough_share_of_the_motion_along_the_path": 0.93, "atoms_around_the_adatom_A": "Cu 0.00 0.00 0.00; Au -1.61 0.00 -1.81; Au 1.61 0.00 -1.81; Au 1.45 2.88 -1.78; Au 1.45 -2.88 -1.78; Au -1.45 -2.88 -1.78; Au -1.45 2.88 -1.78; Au 0.00 1.43 -3.83; Au 0.00 -1.43 -3.83"}, "saddle of the exchange": {"energy_over_the_lowest_site_eV": 0.318, "nearest_neighbours_A": "1 Au at 2.46, 2 Au at 2.48, 1 Au at 2.59, 1 Au at 2.77", "height_over_the_clean_slab's_outermost_atom_A": 0.42, "most_displaced_atom_of_the_slab": "Au, by 1.53 Å, with its neighbours 1 Cu at 2.46, 2 Au at 2.63, 1 Au at 2.90, 1 Au at 2.91 Å", "adatom's_Bader_charge_e": 0.35, "adatom's_Hirshfeld_moment_muB": 0.0, "change_in_the_work_function_eV": 0.0, "adatom's_rough_share_of_the_motion_along_the_path": 0.55, "atoms_around_the_adatom_A": "Cu 0.00 0.00 0.00; Au -1.71 -1.71 0.45; Au -1.00 2.24 -0.40; Au 2.24 -1.00 -0.40; Au 0.58 0.58 -2.46; Au 1.94 1.94 -0.41; Au -2.26 0.62 -2.36; Au 0.62 -2.26 -2.36; Au -2.22 -2.22 -2.37; Au -3.94 -0.59 -0.38; Au -0.59 -3.94 -0.38"}, "end of the exchange": {"energy_over_the_lowest_site_eV": 0.05, "nearest_neighbours_A": "1 Au at 2.52, 1 Au at 2.59, 2 Au at 2.70, 2 Au at 2.72, 1 Au at 2.80", "height_over_the_clean_slab's_outermost_atom_A": -0.23, "most_displaced_atom_of_the_slab": "Au, by 2.21 Å, with its neighbours 1 Cu at 2.52, 2 Au at 2.67, 1 Au at 2.76 Å", "place": "in the place of the atom that it pushed out", "adatom's_Bader_charge_e": 0.39, "adatom's_Hirshfeld_moment_muB": 0.0, "change_in_the_work_function_eV": -0.06, "atoms_around_the_adatom_A": "Cu 0.00 0.00 0.00; Au -1.40 -1.40 1.56; Au 1.29 1.29 -1.83; Au -1.60 1.26 -1.77; Au 1.26 -1.60 -1.77; Au -0.15 2.71 0.20; Au 2.71 -0.15 0.20; Au -1.58 -1.58 -1.68; Au -3.25 0.02 0.26; Au 0.02 -3.25 0.26; Au -0.16 -0.16 -3.84; Au 2.74 2.74 0.22; Au -3.05 2.82 0.22; Au 2.82 -3.05 0.22"}}, "clean_surface": {"work_function_eV": {"r²SCAN+rVV10": 5.12, "PBEsol": 5.16, "RPBE": 4.89}, "top_layer's_d_band_centre_from_the_Fermi_level_eV": {"r²SCAN+rVV10": {"Au": -3.55}}}, "free_atom": {"moment_muB": {"r²SCAN+rVV10": 1.0, "PBEsol": 1.0, "RPBE": 1.0}}, "run_times": ["r²SCAN+rVV10 relaxation of a bulk metal in the DFT code (1 atoms): 8 s on 8 vCPUs (AMD EPYC).", "r²SCAN+rVV10 relaxation of a clean slab (80 atoms): 464 s on 16 vCPUs (AMD EPYC).", "search for sites and paths on the learned potential PET-MAD-S v1.6.0 (81 atoms): 107 s on 8 vCPUs (Intel Xeon).", "r²SCAN+rVV10 single points that steer the search in the DFT code, 2 runs (81 atoms): 22 s each on one H100.", "search for sites and paths on the learned potential PET-OMAD-S v1.0.0, corrected to the DFT points so far, 3 runs (81 atoms): 106 to 194 s each on 8 vCPUs (AMD EPYC).", "r²SCAN+rVV10 points that settle a minimum, and its search for lower states, in the DFT code, 2 runs (81 atoms): 53 to 61 s each on one H100.", "r²SCAN+rVV10 points that settle a saddle, and its search for lower states, in the DFT code, 2 runs (81 atoms): 54 to 55 s each on one H100.", "r²SCAN+rVV10 single point of a clean slab, with the search for lower states, in the DFT code (80 atoms): 709 s on 16 vCPUs (Intel Xeon).", "r²SCAN+rVV10 states of a free atom in the DFT code (1 atoms): 31 s on 8 vCPUs (AMD EPYC).", "r²SCAN+rVV10 single points for the adatom's vibrations in the DFT code, 2 runs (81 atoms): 24 to 28 s each on one H100.", "PBEsol relaxation of a bulk metal in the DFT code (1 atoms): 7 s on 8 vCPUs (AMD EPYC).", "PBEsol relaxation of a clean slab, 2 runs (80 atoms): 29 to 380 s each on 16 vCPUs (AMD EPYC, Intel Xeon).", "PBEsol single point of a clean slab, with the search for lower states, in the DFT code (80 atoms): 315 s on 16 vCPUs (Intel Xeon).", "PBEsol states of a free atom in the DFT code (1 atoms): 11 s on 8 vCPUs (AMD EPYC).", "PBEsol points that settle a minimum, and its search for lower states, in the DFT code (81 atoms): 27 s on one H100.", "PBEsol points that settle a saddle, and its search for lower states, in the DFT code, 2 runs (81 atoms): 45 to 46 s each on one H100.", "RPBE relaxation of a bulk metal in the DFT code (1 atoms): 7 s on 8 vCPUs (AMD EPYC).", "RPBE relaxation of a clean slab, 2 runs (80 atoms): 28 to 1,158 s each on 16 vCPUs (AMD EPYC, Intel Xeon).", "RPBE single point of a clean slab, with the search for lower states, in the DFT code (80 atoms): 595 s on 16 vCPUs (Intel Xeon).", "RPBE states of a free atom in the DFT code (1 atoms): 11 s on 8 vCPUs (AMD EPYC).", "RPBE points that settle a minimum, and its search for lower states, in the DFT code (81 atoms): 35 s on one H100.", "RPBE points that settle a saddle, and its search for lower states, in the DFT code, 2 runs (81 atoms): 36 to 50 s each on one H100."]}